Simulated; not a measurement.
{"property": "binding energies and charge levels of a defect pair", "host": "monoclinic ZrO₂", "formula": "ZrO2", "space_group": "P2_1/c", "defect": "Ga on a site of Zr next to Sr on a site of Zr", "symbol": "Ga_Zr–Sr_Zr", "method": "The defects' values and the gaps are calculated by DFT, and not measured. The main ones are the hybrid HSE06's, with PBE0's and r²SCAN's beside them where those were obtained. The program is the DFT code, a plane-wave PAW code, at 420 eV, with one mean-value k-point in each supercell. In every functional the cell is held at r²SCAN's lattice, and the host's sites and the distances between them are r²SCAN's. At each charge r²SCAN relaxed many starts in the small cell (sites, bonds made or broken, spins and random moves), and the best of those in the main cell. HSE06 then relaxed the best few at the charges that might be stable, with further starts where a carrier might settle on one atom. PBE0, whose gap is wider, relaxed HSE06's lowest states again. Charged cells have Kumagai and Oba's correction (Phys. Rev. B 89, 195205), by our own code, with the static permittivity. Band edges are the perfect crystal's in the same functional, a hybrid's from a coarse mesh plus r²SCAN's change to a fine one, and they aren't shifted to the measured gap. As a check of the size, r²SCAN's lowest structures were relaxed again in the large cell. There is no spin–orbit coupling, dispersion term or vibrational energy. Each run's spin is collinear and fixed. Open shells with no net spin were tried only on dangling bonds in a covalent crystal, or where some moments had turned over by themselves. Holes on separate anions were mostly tried only with parallel spins, so their net spin is undecided.", "known_error": "Against 60 measured levels of pairs, most of them in Si and none a deep one in an oxide, this method's HSE06 missed by 0.09 eV on average and by at most 0.42, so close levels or spins may be in the wrong order, and 14 of the 60 came out metastable or at or beyond a band's edge. Against 18 measured binding energies HSE06 missed by 0.21 eV on average and by at most 0.74, nearly always binding too strongly. Other functionals' values weren't checked against measurements. Levels in wide-gap oxides and nitrides are probably less sure, since they move with the share of exact exchange. The large cell moved about 95% of r²SCAN's levels and bindings by 0.09 eV or less, though it tends to move a layered host's further. Searching 61 defects again, with three times the random moves, found a lower state in HSE06 for 5 of them, by 0.2 to 0.5 eV, and at 7 of 183 stable charges.", "definitions": "The two parts are nearest neighbours of their kinds of site, and an interstitial lies beside its partner or on an atom beside it. A binding energy is the separate parts' energy less the pair's, so it's positive where they attract. At a fixed charge the parts share it in the cheapest way that their counted states allow, which may leave a hole (h⁺) or an electron (e⁻) to the crystal. At a given Fermi level each has its own stable charge, and electrons come and go at that level. A neutral defect is the lowest of its neutral state and its charged ones with their carriers given to the crystal, at the band's edge or self-trapped. Each charge has the lowest sites, shape and spin that were found for it, so a level may join states on unlike sites. Levels are thermodynamic. Stable charges, structures and unlabelled values are HSE06's. A level at or just beyond an edge is of a localised state, and may lie inside the real gap, above all where HSE06's is too narrow. Another functional's values are for the same charges, from its own valence band, and may lie outside its own gap. They're left out where no such state was obtained in it, or its lowest isn't counted. A state isn't counted if a carrier has over 30% of its weight spread on the far half of the atoms, so shallow, hydrogen-like levels are missing, and such a donor or acceptor shows as charged across the gap. Nor is one in which the host breaks down at an extreme charge, by joining its anions with more holes than the parts bring or by further atoms leaving their sites, though most that have a milder charge's shape do count, as do most pairs with v_O at +2. Such states weren't searched in full. A state's energy is its cell's less the perfect cell's, with its electrons exchanged at the valence band's top and no reservoir for its atoms. Its nearest atoms are in Å from its middle. An atom's moment is the spin in its share of the cell, which can be a neighbour's dangling bond's. A small v is a vacancy.", "notes_with_values_in_HSE06_unless_they_name_another_method": ["Some of these results are doubtful; see the notes after them."], "band_gap_eV": {"HSE06": 5.21, "PBE0": 5.97, "r2SCAN": 4.16}, "binding_energies": {"at_fixed_charge": [{"reaction": "Ga_Zr(0) + Sr_Zr(0) → Ga_Zr–Sr_Zr(0)", "binding_eV": {"HSE06": 1.27, "PBE0": 1.28, "r2SCAN": 1.36, "r2SCAN_in_the_large_cell": 1.33}}, {"reaction": "Ga_Zr(-1) + Sr_Zr(0) → Ga_Zr–Sr_Zr(-1)", "binding_eV": {"HSE06": 1.44, "PBE0": 1.45, "r2SCAN": 1.43, "r2SCAN_in_the_large_cell": 1.39}}, {"reaction": "Ga_Zr(-1) + Sr_Zr(-2) → Ga_Zr–Sr_Zr(-3)", "binding_eV": {"HSE06": 0.13, "PBE0": 0.13, "r2SCAN": 0.15, "r2SCAN_in_the_large_cell": 0.09}}], "by_fermi_level_in_HSE06": [{"fermi_level": "the host's own trapped hole's", "reaction": "Ga_Zr(+2) + Sr_Zr(+2) + 4 e⁻ → Ga_Zr–Sr_Zr(0)", "doubt": "Undecided, since in HSE06 it would move by -1.1 eV with the rearranged states that aren't counted.", "binding_eV": {"HSE06": 0.53}}, {"fermi_level": "mid-gap", "reaction": "Ga_Zr(-1) + Sr_Zr(-2) → Ga_Zr–Sr_Zr(-3)", "binding_eV": {"HSE06": 0.13}}, {"fermi_level": "the conduction band's bottom", "reaction": "Ga_Zr(-1) + Sr_Zr(-2) → Ga_Zr–Sr_Zr(-3)", "binding_eV": {"HSE06": 0.13}}], "between_neutral_defects_in_HSE06": {"binding_eV": {"HSE06": 1.27}, "with_their_carriers_in_the_crystal": []}, "further_apart_in_r2SCAN": {"charge": -3, "about": "Some pairings beyond nearest neighbours, on the nearest pair's kinds of site, each relaxed once at its spin, with no search. A negative energy means that it's bound more strongly.", "pairings": [{"sites_apart_Å": 4.56, "energy_above_the_nearest_pair_eV": {"r2SCAN": 0.38}}]}}, "stable_charges_in_HSE06": [0, -1, -3], "charge_transition_levels": [{"transition": "(0/-1)", "above_valence_band_eV": {"HSE06": 0.61, "PBE0": 1.0, "r2SCAN": 0.07, "r2SCAN_in_the_large_cell": 0.08}, "below_conduction_band_in_HSE06_eV": 4.6}, {"transition": "(-1/-3)", "above_valence_band_eV": {"HSE06": 1.94, "PBE0": 2.32, "r2SCAN": 1.16, "r2SCAN_in_the_large_cell": 1.19}, "below_conduction_band_in_HSE06_eV": 3.27}], "levels_of_metastable_charges_between": [{"transition": "(-1/-2)", "above_valence_band_eV": {"HSE06": 2.09, "r2SCAN": 1.15}, "below_conduction_band_in_HSE06_eV": 3.12}, {"transition": "(-2/-3)", "above_valence_band_eV": {"HSE06": 1.79, "r2SCAN": 1.17}, "below_conduction_band_in_HSE06_eV": 3.42}], "parts_alone": {"Ga_Zr": {"stable_charges_in_HSE06": [2, 1, 0, -1], "charge_transition_levels": [{"transition": "(+2/+1)", "above_valence_band_eV": {"HSE06": 0.26, "PBE0": 0.63}, "below_conduction_band_in_HSE06_eV": 4.95}, {"transition": "(+1/0)", "above_valence_band_eV": {"HSE06": 0.48, "PBE0": 0.86}, "below_conduction_band_in_HSE06_eV": 4.73}, {"transition": "(0/-1)", "above_valence_band_eV": {"HSE06": 0.78, "PBE0": 1.17, "r2SCAN": 0.15, "r2SCAN_in_the_large_cell": 0.14}, "below_conduction_band_in_HSE06_eV": 4.42}]}, "Sr_Zr": {"stable_charges_in_HSE06": [2, 0, -2], "charge_transition_levels": [{"transition": "(+2/0)", "above_valence_band_eV": {"HSE06": 0.35, "PBE0": 0.72}, "below_conduction_band_in_HSE06_eV": 4.86}, {"transition": "(0/-2)", "above_valence_band_eV": {"HSE06": 1.28, "PBE0": 1.67, "r2SCAN": 0.52, "r2SCAN_in_the_large_cell": 0.53}, "below_conduction_band_in_HSE06_eV": 3.93}], "levels_of_metastable_charges_between": [{"transition": "(+2/+1)", "above_valence_band_eV": {"HSE06": 0.53, "PBE0": 0.91}, "below_conduction_band_in_HSE06_eV": 4.68}, {"transition": "(+1/0)", "above_valence_band_eV": {"HSE06": 0.17, "PBE0": 0.54, "r2SCAN": -0.39, "r2SCAN_in_the_large_cell": -0.35}, "below_conduction_band_in_HSE06_eV": 5.03}, {"transition": "(0/-1)", "above_valence_band_eV": {"HSE06": 1.52, "PBE0": 1.9, "r2SCAN": 0.61, "r2SCAN_in_the_large_cell": 0.63}, "below_conduction_band_in_HSE06_eV": 3.69}, {"transition": "(-1/-2)", "above_valence_band_eV": {"HSE06": 1.05, "PBE0": 1.43, "r2SCAN": 0.42, "r2SCAN_in_the_large_cell": 0.43}, "below_conduction_band_in_HSE06_eV": 4.16}]}}, "states": [{"method": "HSE06", "charge": 0, "stable_for_fermi_levels_eV": [0.0, 0.61], "net_spin_μB": 1, "structure": "One Ga lies 0.48 Å from a 7-fold site of Zr, with 5 O at 1.85 to 2.03 Å. One O lies between the sites, with 1 O at 1.45 Å, 1 Ga at 1.97 Å, 2 Zr at 2.23 to 2.82 Å and 1 Sr at 2.89 Å. One Sr lies 0.35 Å from a 7-fold site of Zr, with 7 O at 2.31 to 2.89 Å. A 3-fold site of O is empty, 2.42 Å from the Ga, 1.16 Å from the O and 1.75 Å from the Sr. Its largest moments, in μB, are 0.72 on O and 0.23 on O.", "energy_eV": {"HSE06": 1056.432}, "of_which_Kumagai_Oba_correction_eV": 0, "nearest_atoms": ["Ga 0.93 1.58 -0.67", "O 0.91 -0.01 0.49", "Sr -1.65 -1.22 -0.09", "O 2.13 -0.03 1.26", "O -0.80 2.25 -0.70", "O 2.08 2.72 -1.68", "O 0.21 0.46 -2.14", "O 1.71 2.58 0.92", "Zr 0.58 -1.10 2.41", "O -2.72 0.20 -1.57", "O -0.76 -3.34 -0.60", "O -1.05 -2.11 2.05", "O -3.10 0.24 1.24", "O -3.04 -2.55 -1.76", "O 2.72 -0.02 -1.52", "O -3.52 -2.61 1.05", "O 1.67 -2.61 0.98", "O -0.62 0.49 2.90", "Zr 3.25 -1.47 -0.09", "O -0.22 -5.49 0.25"], "next_state_found": {"method": "HSE06", "higher_by_eV": {"HSE06": 0.09}, "net_spin_μB": 1, "structure": "One O lies between the sites, with 1 O at 1.30 Å, 1 Ga at 2.01 Å and 1 Zr at 2.29 Å. One Sr lies on a 7-fold site of Zr, with 6 O at 2.26 to 2.45 Å. One Ga lies 0.58 Å from a 7-fold site of Zr, with 5 O at 1.89 to 2.01 Å. A 3-fold site of O is empty, 1.30 Å from the O, 2.03 Å from the Sr and 2.56 Å from the Ga. Its largest moments, in μB, are 0.50 on O and 0.42 on O."}}, {"method": "HSE06", "charge": -1, "stable_for_fermi_levels_eV": [0.61, 1.94], "net_spin_μB": 0, "structure": "One O lies between the sites, with 1 O at 1.45 Å, 1 Ga at 1.96 Å, 2 Zr at 2.23 to 2.82 Å and 1 Sr at 2.89 Å. One Ga lies 0.48 Å from a 7-fold site of Zr, with 5 O at 1.86 to 2.03 Å. One Sr lies 0.36 Å from a 7-fold site of Zr, with 7 O at 2.28 to 2.89 Å. A 3-fold site of O is empty, 1.16 Å from the O, 2.42 Å from the Ga and 1.74 Å from the Sr.", "energy_eV": {"HSE06": 1057.043}, "of_which_Kumagai_Oba_correction_eV": 0.164, "nearest_atoms": ["O 0.90 0.00 0.50", "Ga 0.94 1.58 -0.67", "Sr -1.66 -1.22 -0.09", "O 2.13 -0.03 1.26", "O -0.79 2.25 -0.70", "O 2.08 2.73 -1.68", "O 0.20 0.45 -2.15", "O 1.71 2.58 0.92", "Zr 0.58 -1.11 2.40", "O -0.66 -3.14 -0.79", "O -2.73 0.21 -1.58", "O -1.06 -2.12 2.06", "O -3.12 0.25 1.24", "O 2.71 0.00 -1.51", "O -3.09 -2.54 -1.76", "O -3.53 -2.61 1.06", "O 1.66 -2.60 0.99", "O -0.62 0.49 2.89", "Zr 3.23 -1.48 -0.09"], "next_state_found": {"method": "HSE06", "higher_by_eV": {"HSE06": 0.18}, "net_spin_μB": 0, "structure": "One O lies between the sites, with 1 O at 1.45 Å, 1 Ga at 2.01 Å, 1 Zr at 2.18 Å and 1 Sr at 2.84 Å. One Ga lies 0.61 Å from a 7-fold site of Zr, with 5 O at 1.83 to 2.08 Å. One Sr lies 0.38 Å from a 7-fold site of Zr, with 8 O at 2.28 to 3.09 Å. A 3-fold site of O is empty, 1.26 Å from the O, 2.59 Å from the Ga and 1.70 Å from the Sr."}}, {"method": "HSE06", "charge": -2, "stable_for_fermi_levels_eV": null, "net_spin_μB": 1, "structure": "One Ga lies 0.35 Å from a 7-fold site of Zr, with 6 O at 1.90 to 2.34 Å. One Sr lies 0.32 Å from a 7-fold site of Zr, with 7 O at 2.29 to 2.58 Å. Those two atoms are 3.79 Å apart. Its largest moments, in μB, are 0.54 on O and 0.45 on O.", "energy_eV": {"HSE06": 1059.129}, "of_which_Kumagai_Oba_correction_eV": 0.5}, {"method": "HSE06", "charge": -3, "stable_for_fermi_levels_eV": [1.94, 5.21], "net_spin_μB": 0, "structure": "One Ga lies on a 7-fold site of Zr, with 6 O at 1.86 to 2.25 Å. One Sr lies on a 7-fold site of Zr, with 7 O at 2.30 to 2.54 Å. Those two atoms are 3.77 Å apart.", "energy_eV": {"HSE06": 1060.919}, "of_which_Kumagai_Oba_correction_eV": 1.007, "nearest_atoms": ["Ga 1.33 1.31 -0.25", "Sr -1.33 -1.31 0.25", "O 0.66 -0.14 0.72", "O -0.31 2.28 -0.46", "O 0.63 0.47 -2.00", "O 2.12 2.48 1.25", "O 2.49 2.69 -1.33", "O 3.01 0.05 -1.07", "O -0.25 -3.21 -0.48", "O -2.31 0.18 -1.26", "O -0.60 -2.18 2.36", "O -2.73 0.22 1.59", "O -3.15 -2.66 1.40", "O -2.69 -2.61 -1.45", "O 2.91 -0.13 1.81"], "next_state_found": {"method": "HSE06", "higher_by_eV": {"HSE06": 0.16}, "net_spin_μB": 0, "structure": "One Ga lies on a 7-fold site of Zr, with 6 O at 1.94 to 2.35 Å. One Sr lies on a 7-fold site of Zr, with 7 O at 2.28 to 2.57 Å. Those two atoms are 3.99 Å apart."}}, {"method": "HSE06", "charge": -4, "stable_for_fermi_levels_eV": null, "net_spin_μB": 1, "structure": "One Ga lies 0.36 Å from a 7-fold site of Zr, with 3 O at 1.84 to 2.03 Å. One Sr lies on a 7-fold site of Zr, with 7 O at 2.27 to 2.51 Å. Those two atoms are 3.86 Å apart. Its largest moments, in μB, are 0.51 on Ga.", "energy_eV": {"HSE06": 1066.901}, "of_which_Kumagai_Oba_correction_eV": 1.635}, {"method": "HSE06", "charge": -5, "stable_for_fermi_levels_eV": null, "net_spin_μB": 0, "structure": "One Ga lies 0.31 Å from a 7-fold site of Zr, with 3 O at 1.97 to 2.31 Å. One Sr lies on a 7-fold site of Zr, with 7 O at 2.28 to 2.54 Å. Those two atoms are 3.70 Å apart.", "energy_eV": {"HSE06": 1072.348}, "of_which_Kumagai_Oba_correction_eV": 2.399}], "search": {"charges_tried": [-5, -4, -3, -2, -1, 0, 1, 2], "r2SCAN_relaxations_in_the_small_cell": 527, "r2SCAN_relaxations_in_the_main_cell": 61, "HSE06_relaxations": 42}, "host_crystal": {"lattice": "relaxed in r²SCAN", "primitive_cell_Å": ["5.1540 0.0000 -0.0098", "0.0000 5.2256 0.0000", "-0.8618 0.0000 5.2606"], "atoms_Å": ["Zr 0.9036 0.2201 1.5249", "Zr 3.3885 5.0055 3.7259", "Zr 3.8195 2.8328 1.0956", "Zr 0.4727 2.3927 4.1552", "O -0.1904 3.8812 2.7459", "O 4.4826 1.3444 2.5049", "O 4.0516 1.2684 5.1352", "O 0.2405 3.9572 0.1156", "O 1.6574 0.8734 3.4432", "O 2.6348 4.3522 1.8076", "O 2.2039 3.4861 4.4379", "O 2.0883 1.7394 0.8129"], "static_permittivity_in_r2SCAN_xx_yy_zz": [22.5, 21.0, 16.8], "supercells": {"small": {"atoms": 72, "nearest_image_Å": 9.6}, "main": {"atoms": 144, "nearest_image_Å": 12.5, "matrix": [[-1, -2, -1], [1, -2, 1], [-2, 1, 1]], "k_point": [0.23, -0.23, 0.208]}, "large": {"atoms": 288, "nearest_image_Å": 16}}}, "notes_on_the_results": {"notes_with_values_in_HSE06_unless_they_name_another_method": ["Ga_Zr–Sr_Zr(0) has more of the host's atoms off their sites than at -3, so its further carriers may be held by the rearranged host as much as by the defect.", "Ga_Zr–Sr_Zr(-1) has more of the host's atoms off their sites than at -3, so its further carriers may be held by the rearranged host as much as by the defect.", "Ga_Zr–Sr_Zr(+1) has a state in which atoms of the host have joined or left their sites to take the further holes, which isn't counted. It would lie under the less positive charges for a Fermi level below 0.77 eV.", "Ga_Zr–Sr_Zr(+2) has a state in which atoms of the host have joined or left their sites to take the further holes, which isn't counted. It would lie under the less positive charges for a Fermi level below 0.72 eV.", "Ga_Zr(+1) has a state in which atoms of the host have joined or left their sites to take the further holes, which isn't counted. It would lie under the less positive charges for a Fermi level below 1.09 eV. The state that is given lies 0.91 eV above it.", "Ga_Zr(+2) has a state in which atoms of the host have joined or left their sites to take the further holes, which isn't counted. It would lie under the less positive charges for a Fermi level below 0.99 eV. The state that is given lies 1.46 eV above it.", "Sr_Zr(+2) has more bonds between the host's anions than at -2, so its further holes may be held by the rearranged host as much as by the defect.", "Sr_Zr(0) has more of the host's atoms off their sites than at -2, so its further carriers may be held by the rearranged host as much as by the defect.", "Sr_Zr(+1) has a state in which atoms of the host have joined or left their sites to take the further holes, which isn't counted. It would lie under the less positive charges for a Fermi level below 0.81 eV.", "Sr_Zr(+2) has a state in which atoms of the host have joined or left their sites to take the further holes, which isn't counted. It would lie under the less positive charges for a Fermi level below 0.77 eV. The state that is given lies 0.84 eV above it.", "In HSE06 the host traps a hole by itself, 0.17 eV from the band's edge, so a further one that a defect holds no more than 0.05 eV deeper isn't counted."]}, "run_times": ["search of many r²SCAN relaxations, four at a time, in the small cell, 11 runs (72 atoms): 727 to 1,900 s each on 16 vCPUs (AMD EPYC).", "r²SCAN relaxation, in the main cell, 63 runs: 39 to 357 s each on 8 vCPUs (AMD EPYC, Intel Xeon).", "HSE06 band edges, in the primitive cell (12 atoms): 15 s on 32 vCPUs (AMD EPYC).", "r²SCAN band edges, in the primitive cell, 2 runs (12 atoms): 4 to 33 s each on 32 vCPUs (AMD EPYC).", "HSE06 relaxation, in the main cell, 43 runs: 6 to 37 s each on one H100.", "r²SCAN relaxation, in the large cell, 4 runs: 4 to 10 s each on one H100.", "PBE0 relaxation, in the main cell, 4 runs: 5 to 17 s each on one H100.", "PBE0 band edges, in the primitive cell (12 atoms): 13 s on 32 vCPUs (AMD EPYC)."]}